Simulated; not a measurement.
{"formula": "Ti7TaC8", "space_group": "Fm-3m", "property": "dilute substitutional solute", "of": {"solute": "La"}, "method": {"name": "r²SCAN supercell, relaxed in a fixed cell and corrected for its strain", "program": "dft", "known_error": "In pure non-magnetic metals, plain r²SCAN missed 22 measured heats of solution by 0.13 eV on average and up to 0.5, 32 changes of volume by 0.6 Å³ and up to 3.8, with transition metals' the worst, and 18 bindings with a vacancy by 0.07 eV and up to 0.2, and all three heats at saturation were 0.3 to 0.7 eV too high; no compound was checked."}, "notes": ["One atom of La took the place of one of Ti or Ta or C in a supercell of 96 atoms that repeats every 10.6 Å, and the atoms were relaxed in the fixed cell. Each of five unlike sites was calculated.", "No site between the atoms was calculated. Each relaxation kept its starting symmetry, so a lower form with less would have been missed. Zero-point motion and the entropy of vibrations are left out.", "An element's sites are numbered in the order in which the structure lists them.", "The values leave out spin–orbit coupling."], "caution": "Some of these results are doubtful; see the notes after them.", "structure": {"cell": {"a": 8.693}, "sites": [["Ti", "4a", 0, 0, 0], ["Ti", "24d", 0, 0.25, 0.25], ["Ta", "4b", 0.5, 0.5, 0.5], ["C", "8c", 0.25, 0.25, 0.25], ["C", "24e", 0.2489, 0, 0]], "relaxed_in": "r²SCAN", "starting_structure": "an ordered model of a disordered alloy, made by putting other elements into a structure from the Materials Project or the Crystallography Open Database and relaxing it with the learned potential PET-OMat"}, "values": {"replaces": "Ti", "site": ["Ti", "24d", 0, 0.25, 0.25], "heat_of_solution_from_its_element_eV": 4.99, "chemical_potential_of_the_replaced_atom_for_that_heat_from_its_element_eV": -1.97, "heat_of_solution_at_saturation_eV": 5.56, "change_of_volume_Å3_per_solute_atom": 17.7}, "ground_state": {"method": "r²SCAN", "program": "dft", "energy_above_hull_meV_per_atom": 0, "magnetic_order": "none"}, "notes_on_the_results": {"notes": ["Its heat of solution on Ti2 is 4.99 eV, counted from double hcp La (space group P6_3/mmc). That is for the growth of the host that favours the solute most, with a chemical potential, counted from the element at 0 K, of −1.97 eV for Ti, in equilibrium with elemental C and solid Ti₅TaC₆ from Alexandria. It would be 5.06 eV on Ta, 5.28 eV on Ti1, 6.92 eV on C1 and 7.93 eV on C2, in the growth that favours each. So those differences aren't site preferences. In a growth in which the host is poorest in Ti, the La prefers the site of Ti2 to that of Ta by 0.16 eV. In a growth in which the host is poorest in Ta, the La prefers the site of Ti2 to that of Ta by 0.06 eV. In a growth in which the host is poorest in C, the La prefers the site of Ti2 to that of Ta by 0.16 eV. At saturation the heat on Ti2 is 5.56 eV, with chemical potentials, counted from the elements at 0 K, of −0.09 eV for La and −1.49 eV for Ti, in equilibrium with solid Ti₅TaC₆ from Alexandria and solid LaC from Alexandria. That heat depends on how stable solid Ti₅TaC₆ and solid LaC really are, for which only a predicted structure was used. The higher that is, the less dissolves.", "Relaxing moves the nearest atoms: 6 C by 0.18 Å outwards on average. By the cell's stress and the host's bulk modulus, each atom of La would swell the crystal by 17.7 Å³, or 173% of a mean atom's volume. For the fixed cell's strain, 0.18 eV has been taken off its energy there. For so large a misfit, larger cells changed the heats by up to 0.2 eV in our tests. No moment was put on the solute."]}, "run_times": {"this_property": ["Choice of a supercell: 1 s on 16 vCPUs (AMD EPYC).", "r²SCAN single point (16 atoms, 960 k-points): 2.0 min on 4 vCPUs (AMD EPYC 9R45).", "r²SCAN single point, 12 runs: from 51 s (16 atoms, 960 k-points) to 6.9 min (96 atoms, 160 k-points) on 16 vCPUs (AMD EPYC), summing to 33 min.", "r²SCAN relaxation in a fixed cell, 10 runs (96 atoms, 3×3×3 k-mesh): from 49 s (4 steps) to 3.2 min (8 steps) on 16 vCPUs (AMD EPYC), summing to 15 min.", "Together these used 13 vCPU-hours.", "Its runs, timed or not, include those on the perfect crystal, but not any shared ones behind its elements' energies and its competing phases."]}}